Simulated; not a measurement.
{"formula": "Na2(SH)(SeH)", "space_group": "Pmc2_1", "property": "electric field gradients and quadrupole couplings", "method": {"name": "r²SCAN", "program": "dft", "known_error": "In our tests on 74 crystals, 83 quadrupole couplings of various elements lay typically 10% from the measured ones, and within 25% four times in five, though small ones can be far off."}, "notes": ["The gradients are for atoms at rest. Vzz is the tensor's principal value of largest size. A coupling is the size of eQVzz/h, for the isotope's tabulated quadrupole moment Q (Stone, IAEA, INDC(NDS)-0833, 2021). A site's number counts its element's sites in the structure's order.", "Our tests had no ²H.", "The remaining notes are on the crystal's structure and ground state.", "The gap in r²SCAN is typically 20 to 30% too narrow, by our tests."], "values": {"sites": {"Na": {"Vzz_1e21_V_per_m2": -0.48, "asymmetry": 0.66, "Vzz_axis": "at 50° to its shortest bond (to S)", "isotope": "23Na", "quadrupole_coupling_size_MHz": 1.19, "highest_NQR_line_MHz": 0.64}, "H1": {"Vzz_1e21_V_per_m2": 1.82, "asymmetry": 0.01, "isotope": "2H", "quadrupole_coupling_size_MHz": 0.126, "highest_NQR_line_MHz": 0.094}, "H2": {"Vzz_1e21_V_per_m2": 2.29, "asymmetry": 0.01, "isotope": "2H", "quadrupole_coupling_size_MHz": 0.158, "highest_NQR_line_MHz": 0.119}, "Se": {"Vzz_1e21_V_per_m2": 42.5, "asymmetry": 0.0}, "S": {"Vzz_1e21_V_per_m2": 18.7, "asymmetry": 0.01, "isotope": "33S", "quadrupole_coupling_size_MHz": 31.3, "highest_NQR_line_MHz": 15.7}}}, "structure": {"cell": {"a": 7.401, "b": 4.289, "c": 8.915}, "sites": [["Na", "4c", 0.2557, 0.005, 0], ["H", "2a", 0, 0.3744, 0.2532], ["H", "2b", 0.5, 0.4928, 0.3361], ["Se", "2a", 0, 0.0322, 0.2497], ["S", "2b", 0.5, 0.4951, 0.487]], "relaxed_in": "r²SCAN", "starting_structure": "a calculated one, made by putting other elements into a structure from the Materials Project or the Crystallography Open Database and relaxing it with the learned potential PET-OMat"}, "ground_state": {"method": "r²SCAN", "program": "dft", "energy_above_hull_meV_per_atom": 7, "magnetic_order": "none"}, "run_times": {"this_property": ["r²SCAN single point with electric field gradients (12 atoms, 144 k-points): 13 s on 4 vCPUs (AMD EPYC)."]}}